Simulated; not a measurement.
{"formula": "K2Zn3Cl8", "space_group": "C2/m", "property": "spin–orbit splittings at the band edges", "method": {"name": "r²SCAN with spin–orbit coupling", "program": "dft", "known_error": "In our tests on 11 semiconductors with no atom heavier than tellurium, r²SCAN's split-off energies were typically 5% under the measured ones (in Carrier and Wei, arXiv:cond-mat/0403409), while its gaps are usually too narrow, and its spin splittings have had only one test against measurement (Sakano et al., arXiv:1205.3005)."}, "notes": ["The bands, and so the gap, were made self-consistent with spin–orbit coupling, with no atom moved.", "The crystal has an inversion, which with time reversal keeps every level twofold, so no band's spins are split.", "Coordinates of k are in the reciprocal axes of the conventional cell.", "The remaining notes are on the crystal's structure and ground state.", "The gap of a halide in r²SCAN+rVV10 is typically 25 to 35% too narrow, by our tests."], "structure": {"cell": {"a": 14.797, "b": 8.75, "c": 5.922, "beta": 114.38}, "sites": [["K", "4i", 0.2706, 0, 0.6367], ["Zn", "2a", 0, 0, 0], ["Zn", "4h", 0, 0.313, 0.5], ["Cl", "4i", 0.1257, 0, 0.8884], ["Cl", "4i", 0.3961, 0, 0.2285], ["Cl", "8j", 0.0944, 0.2172, 0.3243]], "relaxed_in": "r²SCAN+rVV10", "starting_structure": "a calculated one from the Alexandria database"}, "values": {"r²SCAN_gap_without_the_coupling_eV": 4.86, "r²SCAN_gap_with_the_coupling_eV": 4.85, "valence_top_at": "near k = (0.96, 0.04, −0.5)", "conduction_bottom_at": "Γ", "valence_spin_splitting_meV": 0, "valence_spin_splitting_coefficient_α_eV_Å": 0, "conduction_spin_splitting_meV": 0, "conduction_spin_splitting_coefficient_α_eV_Å": 0}, "ground_state": {"method": "r²SCAN+rVV10", "program": "dft", "energy_above_hull_meV_per_atom": 46, "magnetic_order": "none"}, "notes_on_the_results": {"notes": ["Without the coupling, neither edge is a threefold level that lies clear of the other bands, so no split-off energy is given."]}, "run_times": {"this_property": ["r²SCAN single point (13 atoms, 24 k-points): 12 s on 4 vCPUs (Intel Xeon).", "r²SCAN single point (13 atoms, 135 k-points): 9 s on 16 vCPUs (Intel Xeon).", "r²SCAN single point with band energies (13 atoms, 24 k-points, bands at 79 k-points): 11 s on 16 vCPUs (Intel Xeon).", "r²SCAN single point with band energies (13 atoms, 24 k-points, bands at 35 k-points): 20 s on 4 vCPUs (Intel Xeon).", "r²SCAN+SOC single point with band energies (13 atoms, 24 k-points, with a search for the band edges over many further k-points): 28 s on 16 vCPUs (Intel Xeon).", "Together these used 15 vCPU-minutes."]}}